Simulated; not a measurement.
{"formula": "C10H8Br2N2Zn", "space_group": "C2/c", "property": "Bader charges", "method": {"name": "r²SCAN+rVV10, with Bader's analysis of the density", "program": "our DFT code", "known_error": "In our tests on over 100 crystals, our DFT code's and VASP's mean charges of an element differed by 0.01 e in the median, and by about 0.3 e at most, in perchlorates, where our DFT code's match a calculation with all the electrons."}, "notes": ["Sites are numbered by element in the order of the structure's list, and are given only where an element's atoms differ by 0.05 e or more.", "A Bader charge is not an oxidation state: in a salt it's usually smaller, and in an alloy it also counts how the atoms share the space.", "Our own script averages the atoms' charges, and gives any maximum of the density on a bond between two like atoms of a non-metal or metalloid to those atoms.", "The remaining notes are on the crystal's structure and ground state.", "In a crystal of molecules, the gap in r²SCAN+rVV10 was typically 35 to 45% narrower than by G₀W₀ in our tests."], "values": {"mean_charges_e": {"N": -1.36, "H": 0.11, "Zn": 1.1, "C": 0.2, "Br": -0.62}, "charges_of_unlike_sites_e": {"C1": 0.51, "C2": -0.02, "C3": -0.01, "C4": 0.54, "C5": -0.02}, "mean_basin_volumes_Å3": {"N": 13.7, "H": 6.5, "Zn": 13.3, "C": 10.7, "Br": 41.1}}, "structure": {"cell": {"a": 10.81, "b": 14.247, "c": 7.606, "beta": 100.88}, "sites": [["N", "8f", 0.1183, 0.0935, 0.2247], ["H", "8f", 0.0884, 0.1418, 0.7222], ["H", "8f", 0.1023, 0.4705, 0.8663], ["H", "8f", 0.1953, 0.3706, 0.3409], ["H", "8f", 0.2285, 0.33, 0.8198], ["Zn", "4e", 0, 0.202, 0.25], ["C", "8f", 0.0653, 0.0083, 0.2344], ["C", "8f", 0.131, 0.0736, 0.7138], ["C", "8f", 0.1954, 0.4789, 0.8354], ["C", "8f", 0.2344, 0.0999, 0.1895], ["C", "8f", 0.248, 0.4332, 0.3218], ["Br", "8f", 0.0068, 0.2951, 0.5065]], "relaxed_in": "r²SCAN+rVV10", "starting_structure": "a measured one from the Crystallography Open Database"}, "ground_state": {"method": "r²SCAN+rVV10", "program": "our DFT code", "energy_above_hull_meV_per_atom": 196, "magnetic_order": "none"}, "notes_on_the_results": {"notes": ["The remaining notes are on the crystal's structure and ground state.", "Its volume ends 6% smaller than in the measured structure from which it began. The calculation leaves out thermal and zero-point expansion."]}, "run_times": {"this_property": ["Our DFT code, r²SCAN+rVV10 single point with Bader charges (46 atoms, 80 k-points): 23 s on 16 vCPUs (AMD EPYC)."]}}